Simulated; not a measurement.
{"formula": "BaMn2P2", "space_group": "I4/mmm", "property": "relaxed structure and ground state", "method": {"name": "revPBE+D3", "program": "dft", "in_general": "The crystal is relaxed with density functional theory in a plane-wave PAW code, using revPBE+D3, with spin. That is revPBE, a GGA functional, with the D3(BJ) correction for dispersion forces. DFT starts from a learned potential's guess (PET-MAD or PET-OMat) where that lies near the starting structure, and from the starting structure too where the guess goes far. A few collinear magnetic orders are tried wherever a moment survives, and the relaxation keeps the starting symmetry unless such an order lowers it. All this is at 0 K, for perfectly ordered crystals, without zero-point energy, spin–orbit coupling or a Hubbard U."}, "structure": {"cell": {"a": 3.741, "c": 12.621}, "sites": [["Ba", "2a", 0, 0, 0], ["Mn", "4d", 0, 0.5, 0.25], ["P", "4e", 0, 0, 0.3503]], "relaxed_in": "revPBE+D3", "starting_structure": "a measured one from the Crystallography Open Database", "before_relaxation": {"space_group": "I4/mmm", "cell": {"a": 4.037, "c": 13.061}, "sites": [["Ba", "2a", 0, 0, 0], ["Mn", "4d", 0, 0.5, 0.25], ["P", "4e", 0, 0, 0.357]]}}, "values": {"volume_Å3_per_atom": 17.66, "density_g_per_cm3": 5.81, "formation_energy_eV_per_atom": -0.838, "band_gap_eV": 0.0, "magnetic_order": "ferromagnetic", "net_spin_moment_μB_per_formula_unit": 2.9, "largest_atomic_spin_moment_μB": 1.47}, "measured": ["The calculation began from the structure of COD 7221162 (Zeitschrift fuer Naturforschung, Teil B. Anorganische Chemie, Organische Chemie (33,1978-41,1986) 35 141 1980)."], "notes_on_the_results": {"notes": ["Relaxed BaMn₂P₂: space group I4/mmm, 5 atoms in the primitive cell, 17.66 Å³ per atom, 5.81 g/cm³", "Neighbours: Ba has 8 P at 3.25 Å [BaP₈ cube]. Mn has 4 P at 2.26 Å and 4 Mn at 2.65 Å [MnP₄ tetrahedron]. P has 4 Mn at 2.26 Å and 4 Ba at 3.25 Å. The shortest Ba–Mn distance is 3.67 Å and Ba–Ba 3.74 Å.", "Formation energy: −0.838 eV per atom, from bcc Ba (space group Im-3m), antiferromagnetic γ-Mn (space group I4/mmm, not its usual form) and black P (space group Cmce; measured enthalpies usually start from red P or else from white P, which lies higher).", "Magnetism: ferromagnetic, with a net moment of 2.90 μB per formula unit (μ₀M = 0.383 T). The moments within atomic spheres, whose radii are about 0.4 of each atom's shortest bond and so grow with it, are Ba −0.04, Mn 1.47, P −0.06 μB.", "This is the lowest state found from 20 collinear starts. On the structure relaxed from parallel spins, rougher runs with fewer k-points give the states these energies in meV per Mn, by the share of Mn–Mn pairs that are opposed: parallel, 0; none at 2.65 Å and all at 6.31 Å, +12.5; 1/4 at 2.65 Å and none at 6.31 Å, +43; half at 2.65 Å and half at 6.31 Å, +48; all at 2.65 Å and all at 6.31 Å (2.1 μB on Mn), +95. With the full k-points, and relaxed only where that promised a gain, the best other state lies 11.9 meV per Mn higher. The list leaves out further states, from +54 up.", "Band gap (revPBE+D3): none, so it is a metal. The density of states at the Fermi level, averaged over about 0.1 eV, is 0.52 per eV per atom. Its spin polarisation is 31%, in favour of the minority spin."]}, "run_times": {"this_calculation": ["The learned potential PET-OMat, first guess at the structure, which DFT may not use (5 atoms): 7 s on 4 vCPUs (AMD EPYC).", "revPBE+D3 single point, 26 runs: from 4 s (5 atoms, 400 k-points, light settings) to 10 s (5 atoms, 972 k-points, spin-polarised) on 4 vCPUs (AMD EPYC), summing to 2.5 min.", "revPBE+D3 single point, 3 runs (spin-polarised, light settings): from 4 s (10 atoms, 288 k-points) to 7 s (20 atoms, 128 k-points) on 16 vCPUs (AMD EPYC), summing to 15 s.", "revPBE+D3 relaxation, 4 runs (5 atoms, spin-polarised): from 7 s (200 k-points, 6 steps) to 11 s (400 k-points, 6 steps) on 4 vCPUs (AMD EPYC), summing to 35 s.", "revPBE+D3 single point with band energies (5 atoms, 1,024 k-points, bands at 223 k-points, spin-polarised): 13 s on 4 vCPUs (AMD EPYC).", "s-dftd3, D3 dispersion energies at several volumes (5 atoms): 1 s on 4 vCPUs (AMD EPYC).", "Together these used 18 vCPU-minutes."]}}